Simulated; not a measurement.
{"formula": "K2EuWO4(PO4)", "space_group": "Ibca", "property": "band gap and magnetic moments under pressure", "method": {"name": "r²SCAN, from cells of slightly less and more volume with the shape and atoms relaxed, at 0 K", "program": "dft", "known_error": "In our tests of r²SCAN on nine mostly stiff crystals without moments, the gap's dE/d ln V was on average 1.0 eV from the measured one and its dE/dP 7 meV per GPa, though a soft crystal's error per GPa can be many times that, and those tests say nothing of a magnet's slopes."}, "notes": ["The slopes leave out spin–orbit coupling, which can change them.", "The remaining notes are on the crystal's structure and ground state.", "r²SCAN puts Eu's filled 4f levels too high, which narrows the gap of a compound of divalent Eu or closes it, and its volume can be 5% too small. It also binds trivalent Eu too weakly, by about 0.6 eV for each Eu atom beyond its usual error, in our test against measurement.", "Beside the open 4f shell of trivalent Ce, Eu or Yb, the gap in r²SCAN usually opens at the 4f levels, and was 4 to 8 times too narrow in our tests on five oxides.", "r²SCAN can choose the wrong magnetic order, or give one to a crystal that really has none."], "caution": "The crystal's structure or ground state is in some doubt; see the notes after the results.", "structure": {"cell": {"a": 7.006, "b": 12.322, "c": 19.738}, "sites": [["K", "16f", 0.0341, 0.0775, 0.1562], ["Eu", "8d", 0.25, 0.3279, 0], ["W", "8e", 0, 0.25, 0.3322], ["P", "8d", 0.25, 0.0731, 0], ["O", "16f", 0.065, 0.1371, 0.7819], ["O", "16f", 0.0807, 0.1517, 0.0117], ["O", "16f", 0.2025, 0.215, 0.3835], ["O", "16f", 0.2204, 0.0011, 0.5613]], "relaxed_in": "r²SCAN", "starting_structure": "a measured one from the Crystallography Open Database"}, "values": {"gap_slope_with_pressure_meV_per_GPa": 26.9, "gap_slope_with_log_volume_eV": -1.4, "least_direct_gap_slope_with_log_volume_eV": -1.33, "log_moment_slope_with_log_volume": 0.11, "hydrostatic_bulk_modulus_GPa": 52.3}, "ground_state": {"method": "r²SCAN", "program": "dft", "energy_above_hull_meV_per_atom": 0, "band_gap_eV": 0.7, "band_gap_with_spin_orbit_eV": 0.68, "magnetic_order": "ferromagnetic", "kind_of_order_is_decided_in_this_method": false}, "notes_on_the_results": {"notes": ["With 2% less and more volume (steps of 0.02 in ln V), and the shape and atoms relaxed, in the same magnetic order, the pressure changes by +1.10 and −0.99 GPa, which is a bulk modulus of 52.3 GPa. Each 1% of volume changes a by 0.32%, b by 0.24% and c by 0.44%.", "The r²SCAN gap changes by +28 meV when squeezed and by −28 meV when stretched, so dE/d ln V is −1.40 eV and dE/dP is 26.9 meV per GPa.", "The least direct gap changes by +26 meV when squeezed and by −27 meV when stretched, so its dE/d ln V is −1.33 eV and its dE/dP is 25.4 meV per GPa.", "The integral of the spin density's size, which is 0.48 μB per atom, changes by −0.20% when squeezed and by +0.24% when stretched, so d ln m/d ln V is 0.11. The net moment doesn't change.", "The remaining notes are on the crystal's structure and ground state.", "Its Eu has a moment of about 6 μB, which marks it as trivalent, or nearly so. The real trivalent ion has no moment in its ground state, since its orbital moment, which is left out here, cancels its spin. r²SCAN also puts its one empty majority-spin 4f level at or just above the Fermi level, which closes any real gap or makes it far too narrow.", "The magnetic order is undecided, since the lowest states are too close to rank with confidence."]}, "run_times": {"this_property": ["r²SCAN relaxation in a fixed cell, 6 runs (52 atoms, 48 k-points, spin-polarised): from 48 s (3 steps) to 4.0 min (6 steps) on 16 vCPUs, summing to 13 min.", "r²SCAN single point with band energies, 3 runs (52 atoms, 48 k-points, bands at 25 k-points, spin-polarised): 38 s to 2.0 min each on 16 vCPUs, summing to 4.0 min.", "Together these used 4.5 vCPU-hours."]}}